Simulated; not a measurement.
{"material": "amorphous AlBO₃ on InGaP₂", "family": "amorphous insulators on silicon, germanium and other cubic channels", "design": {"channel": "InGaP2", "host": "B", "guest": "Al", "share": 0.5, "nitrogen": 0}, "what": "one cell of amorphous AlBO₃", "formula": "Al26B26O78", "method": "Quenched from the melt with the learned potential PET-MAD, which also gave the vibrations, and relaxed with its cell in r²SCAN (our DFT code). The gap with vibrations is from one snapshot, so its difference from the gap at rest is noisy. A gap is at Γ. It passes over one filled level for every 20 anions, and up to as many empty ones that are spread over fewer than ten atoms. The optical permittivity is from r²SCAN in VASP.", "check_against_measurements": {"summary": "This method failed its check, against internal photoemission from one group on 12 channels and photoemission from seven groups on silicon. Between channels, a change in the insulator's conduction edge over the channel's valence edge was 0.68 eV off (root mean square), where 0.5 was allowed and predicting no change gives 0.70. A change of insulator was 0.69 eV off for electrons, against 0.64, and 0.87 for holes, against 0.92. Without silica, both were about twice as far off as predicting no change. Against internal photoemission, the conduction edges of insulators other than silica lay 0.5 eV too low on silicon, on average, and 0.5 eV too high on germanium. Barriers for holes were 0.7 eV too high on average, and Al₂O₃'s and HfO₂'s on silicon 0.9 to 2.3 eV too high. Nine of the alloy channels weren't compared, SiGe among them. The channel's gap, which the barrier for electrons subtracts, is unchecked, as are the density, the permittivity and the bonds.", "properties": {}}, "caveats": ["By our own rule, a cell is partly crystallised if its cations' strongest Bragg peak is over half a perfect crystal's. Glassy ones have 0.15 to 0.4 of it, and some lie between.", "The hybrid's gaps of these glasses can miss those of real films by about 2 eV either way. Silica's is 9.9 eV against a measured 8.9 (Afanas'ev and Stesmans, 2000)."], "quench_ps": 14.4, "partly_crystallised": false, "density_g_cm3": 2.232, "optical_permittivity_zz": 2.28, "gap_ev": {"r2scan": 5.002, "hse06": 6.108, "dielectric_dependent_pbe0": 8.778, "dielectric_dependent_pbe0_with_vibrations": 8.214}, "cations": {"Al": {"anions_around": 4.346, "median_bond_angstrom": 1.794}, "B": {"anions_around": 3.0, "median_bond_angstrom": 1.365}}, "largest_force_left_ev_angstrom": 0.06, "structure_from_learned_potential": {"lattice_angstrom": [[11.855, 0.0, 0.0], [0.0, 11.855, 0.0], [0.0, 0.0, 11.855]], "sites_fractional": [["Al", 0.8606, 0.0817, 0.6903], ["B", 0.1323, 0.8592, 0.9553], ["B", 0.1178, 0.4211, 0.9781], ["O", 0.023, 0.6095, 0.3357], ["O", 0.468, 0.4548, 0.2635], ["B", 0.7795, 0.5872, 0.913], ["Al", 0.8959, 0.6697, 0.381], ["O", 0.8299, 0.5464, 0.3186], ["B", 0.4742, 0.6378, 0.5731], ["O", 0.1171, 0.1772, 0.3723], ["O", 0.7017, 0.3989, 0.2678], ["B", 0.1925, 0.1957, 0.2882], ["O", 0.7578, 0.7907, 0.5525], ["O", 0.6755, 0.9511, 0.4053], ["B", 0.4326, 0.5294, 0.741], ["O", 0.6353, 0.5788, 0.3388], ["Al", 0.8951, 0.0786, 0.2376], ["O", 0.2349, 0.3129, 0.7172], ["O", 0.819, 0.5075, 0.8449], ["O", 0.8605, 0.1244, 0.3751], ["O", 0.0021, 0.4143, 0.969], ["O", 0.9714, 0.0435, 0.985], ["B", 0.4928, 0.0348, 0.9164], ["Al", 0.2526, 0.6296, 0.9247], ["B", 0.7894, 0.2419, 0.08], ["O", 0.9927, 0.2391, 0.5697], ["O", 0.201, 0.6645, 0.5865], ["B", 0.2604, 0.422, 0.7327], ["O", 0.8641, 0.8437, 0.8851], ["B", 0.6306, 0.7962, 0.0904], ["O", 0.5867, 0.4956, 0.0506], ["O", 0.664, 0.8342, 0.7505], ["Al", 0.9681, 0.465, 0.3051], ["O", 0.0952, 0.4068, 0.3831], ["O", 0.8386, 0.2345, 0.6913], ["O", 0.1843, 0.7596, 0.9878], ["B", 0.212, 0.6161, 0.6917], ["O", 0.311, 0.3504, 0.151], ["O", 0.7013, 0.1846, 0.0243], ["O", 0.4311, 0.9023, 0.4154], ["O", 0.5997, 0.0485, 0.1991], ["O", 0.1322, 0.8534, 0.5839], ["Al", 0.7474, 0.0661, 0.452], ["B", 0.3327, 0.0421, 0.7892], ["O", 0.8791, 0.8015, 0.3259], ["O", 0.9211, 0.4156, 0.6421], ["B", 0.7244, 0.2844, 0.7179], ["Al", 0.4049, 0.3144, 0.2577], ["Al", 0.3767, 0.7731, 0.3879], ["B", 0.9381, 0.3928, 0.0602], ["Al", 0.0274, 0.2762, 0.4312], ["Al", 0.1587, 0.6615, 0.3169], ["B", 0.4926, 0.9757, 0.4797], ["O", 0.25, 0.9864, 0.7366], ["O", 0.8142, 0.2018, 0.1881], ["O", 0.4406, 0.6518, 0.4602], ["O", 0.1243, 0.9301, 0.046], ["O", 0.5286, 0.2741, 0.1699], ["O", 0.8047, 0.0397, 0.8294], ["O", 0.9227, 0.8095, 0.1289], ["Al", 0.9496, 0.9641, 0.8642], ["O", 0.1695, 0.3236, 0.0127], ["O", 0.6766, 0.645, 0.886], ["Al", 0.5657, 0.1481, 0.1051], ["Al", 0.781, 0.2691, 0.3253], ["O", 0.3244, 0.1889, 0.5891], ["O", 0.7467, 0.6214, 0.6642], ["O", 0.1895, 0.5021, 0.6922], ["Al", 0.3395, 0.2444, 0.4586], ["Al", 0.7177, 0.8966, 0.8714], ["O", 0.0211, 0.0396, 0.1792], ["Al", 0.4132, 0.7221, 0.1152], ["Al", 0.4872, 0.5801, 0.334], ["O", 0.6679, 0.1965, 0.4137], ["O", 0.6089, 0.0056, 0.8981], ["O", 0.1606, 0.222, 0.1814], ["O", 0.5442, 0.7095, 0.6213], ["O", 0.9883, 0.0093, 0.721], ["B", 0.8772, 0.8501, 0.2246], ["O", 0.9646, 0.4229, 0.1656], ["B", 0.184, 0.7654, 0.536], ["O", 0.3813, 0.6268, 0.0016], ["Al", 0.8071, 0.4873, 0.7024], ["Al", 0.6663, 0.8912, 0.604], ["O", 0.8158, 0.9543, 0.2177], ["B", 0.721, 0.5107, 0.3112], ["B", 0.549, 0.1859, 0.4179], ["O", 0.7656, 0.0251, 0.5945], ["O", 0.5066, 0.5897, 0.8065], ["Al", 0.8477, 0.768, 0.0136], ["O", 0.7012, 0.3855, 0.6789], ["O", 0.085, 0.8796, 0.8525], ["Al", 0.1223, 0.9307, 0.7077], ["Al", 0.5379, 0.5986, 0.9599], ["O", 0.477, 0.1148, 0.9937], ["Al", 0.5783, 0.4155, 0.1684], ["O", 0.3608, 0.4533, 0.7876], ["Al", 0.6276, 0.6835, 0.744], ["O", 0.1638, 0.73, 0.1892], ["O", 0.8392, 0.3292, 0.0328], ["O", 0.6591, 0.2173, 0.7802], ["O", 0.4135, 0.9849, 0.8516], ["B", 0.0374, 0.0083, 0.0716], ["O", 0.883, 0.6416, 0.5229], ["O", 0.3209, 0.8342, 0.1155], ["B", 0.2085, 0.445, 0.3887], ["O", 0.1711, 0.5162, 0.9511], ["O", 0.4295, 0.5447, 0.6261], ["O", 0.2402, 0.543, 0.3396], ["O", 0.4802, 0.2774, 0.401], ["O", 0.2239, 0.7647, 0.4189], ["B", 0.3003, 0.2194, 0.6958], ["O", 0.3389, 0.1571, 0.7848], ["O", 0.2864, 0.3793, 0.4387], ["O", 0.4196, 0.6952, 0.262], ["Al", 0.6678, 0.9394, 0.2612], ["O", 0.4941, 0.0898, 0.4439], ["O", 0.7098, 0.8396, 0.0162], ["Al", 0.6946, 0.1282, 0.8858], ["O", 0.5442, 0.7352, 0.044], ["B", 0.2179, 0.2998, 0.114], ["O", 0.5361, 0.9512, 0.5817], ["O", 0.3077, 0.1976, 0.3167], ["B", 0.7961, 0.6888, 0.5782], ["O", 0.248, 0.6729, 0.7832], ["O", 0.8353, 0.6254, 0.0053], ["B", 0.218, 0.787, 0.1102], ["B", 0.9248, 0.3051, 0.6321], ["O", 0.9016, 0.34, 0.3738], ["O", 0.6349, 0.8098, 0.2012]]}, "structure_after_r2scan": {"lattice_angstrom": [[11.862, 0.075, 0.173], [0.075, 11.879, 0.082], [0.173, 0.082, 11.782]], "sites_fractional": [["Al", 0.8598, 0.0811, 0.6891], ["B", 0.1325, 0.8628, 0.9558], ["B", 0.1235, 0.4244, 0.9757], ["O", 0.0233, 0.6054, 0.3268], ["O", 0.4676, 0.4624, 0.2688], ["B", 0.7804, 0.5859, 0.9137], ["Al", 0.8953, 0.6654, 0.3741], ["O", 0.8308, 0.5425, 0.3155], ["B", 0.4792, 0.6417, 0.576], ["O", 0.1191, 0.1721, 0.36], ["O", 0.7004, 0.3984, 0.2696], ["B", 0.1994, 0.1841, 0.2754], ["O", 0.7626, 0.7939, 0.5556], ["O", 0.6733, 0.9516, 0.4099], ["B", 0.4384, 0.5295, 0.745], ["O", 0.6374, 0.5815, 0.3363], ["Al", 0.8906, 0.0784, 0.2357], ["O", 0.2453, 0.3138, 0.7157], ["O", 0.8191, 0.5042, 0.8463], ["O", 0.8577, 0.123, 0.3747], ["O", 0.0094, 0.4058, 0.9624], ["O", 0.9664, 0.0433, 0.985], ["B", 0.4894, 0.0367, 0.9234], ["Al", 0.2549, 0.6337, 0.9289], ["B", 0.7872, 0.2413, 0.0782], ["O", 0.9945, 0.2369, 0.5634], ["O", 0.1969, 0.6643, 0.5927], ["B", 0.2695, 0.4211, 0.7368], ["O", 0.8613, 0.8445, 0.8809], ["B", 0.6281, 0.7975, 0.0949], ["O", 0.5892, 0.4959, 0.0534], ["O", 0.661, 0.8354, 0.7536], ["Al", 0.969, 0.4612, 0.2981], ["O", 0.0954, 0.4013, 0.3745], ["O", 0.8374, 0.2339, 0.6866], ["O", 0.1881, 0.7652, 0.9894], ["B", 0.2158, 0.6157, 0.6974], ["O", 0.3017, 0.3642, 0.1609], ["O", 0.6969, 0.1882, 0.0261], ["O", 0.4256, 0.9036, 0.4265], ["O", 0.5964, 0.0547, 0.2068], ["O", 0.1357, 0.8567, 0.5874], ["Al", 0.7455, 0.0646, 0.4548], ["B", 0.3345, 0.0401, 0.7922], ["O", 0.8744, 0.7977, 0.3203], ["O", 0.924, 0.4133, 0.6405], ["B", 0.7242, 0.2862, 0.7165], ["Al", 0.3941, 0.3282, 0.2688], ["Al", 0.3739, 0.7766, 0.3925], ["B", 0.9415, 0.386, 0.0537], ["Al", 0.0286, 0.27, 0.4218], ["Al", 0.1594, 0.6603, 0.3181], ["B", 0.487, 0.9763, 0.4882], ["O", 0.2496, 0.9854, 0.7459], ["O", 0.81, 0.2018, 0.1875], ["O", 0.4436, 0.6577, 0.4641], ["O", 0.1251, 0.9356, 0.0443], ["O", 0.5199, 0.2804, 0.1736], ["O", 0.8021, 0.0415, 0.8306], ["O", 0.9212, 0.8121, 0.1218], ["Al", 0.9461, 0.9649, 0.8648], ["O", 0.1853, 0.3305, 0.0048], ["O", 0.6779, 0.6452, 0.8879], ["Al", 0.5575, 0.1533, 0.1122], ["Al", 0.7798, 0.2682, 0.326], ["O", 0.3026, 0.1788, 0.5815], ["O", 0.7505, 0.6226, 0.6661], ["O", 0.196, 0.5019, 0.701], ["Al", 0.3372, 0.2194, 0.4476], ["Al", 0.715, 0.8985, 0.8721], ["O", 0.0189, 0.0428, 0.1781], ["Al", 0.4117, 0.7246, 0.1177], ["Al", 0.4898, 0.5868, 0.336], ["O", 0.6643, 0.1939, 0.4167], ["O", 0.6061, 0.0081, 0.9014], ["O", 0.1732, 0.2124, 0.1663], ["O", 0.5491, 0.712, 0.6224], ["O", 0.9885, 0.0114, 0.7208], ["B", 0.8741, 0.8501, 0.2195], ["O", 0.965, 0.4171, 0.1592], ["B", 0.1825, 0.7653, 0.5405], ["O", 0.3821, 0.6295, 0.0054], ["Al", 0.8097, 0.4867, 0.7028], ["Al", 0.6646, 0.891, 0.6056], ["O", 0.8124, 0.9552, 0.2159], ["B", 0.7214, 0.5096, 0.3094], ["B", 0.546, 0.185, 0.4203], ["O", 0.7641, 0.0243, 0.5974], ["O", 0.5098, 0.59, 0.8098], ["Al", 0.8464, 0.7674, 0.0101], ["O", 0.7032, 0.3888, 0.6775], ["O", 0.0816, 0.8787, 0.8546], ["Al", 0.1238, 0.9335, 0.7109], ["Al", 0.5396, 0.5991, 0.9634], ["O", 0.473, 0.1161, 0.0013], ["Al", 0.5762, 0.4162, 0.1728], ["O", 0.3679, 0.4512, 0.7913], ["Al", 0.6298, 0.6847, 0.7462], ["O", 0.1688, 0.7344, 0.192], ["O", 0.8425, 0.3245, 0.0275], ["O", 0.6575, 0.2208, 0.7813], ["O", 0.4108, 0.9854, 0.8615], ["B", 0.0356, 0.0115, 0.0699], ["O", 0.8843, 0.6403, 0.5179], ["O", 0.3231, 0.8402, 0.1128], ["B", 0.2083, 0.4366, 0.375], ["O", 0.1657, 0.5271, 0.9581], ["O", 0.4359, 0.5473, 0.6295], ["O", 0.2396, 0.5413, 0.3441], ["O", 0.4772, 0.2753, 0.4026], ["O", 0.2217, 0.7625, 0.4216], ["B", 0.2995, 0.2145, 0.6897], ["O", 0.348, 0.1535, 0.7752], ["O", 0.2901, 0.3598, 0.4036], ["O", 0.4173, 0.7004, 0.2658], ["Al", 0.664, 0.9429, 0.2648], ["O", 0.4858, 0.0913, 0.4497], ["O", 0.7078, 0.8397, 0.018], ["Al", 0.6904, 0.1305, 0.8881], ["O", 0.546, 0.7322, 0.0507], ["B", 0.2244, 0.3033, 0.11], ["O", 0.5339, 0.953, 0.5883], ["O", 0.3131, 0.1785, 0.3044], ["B", 0.7995, 0.6903, 0.5777], ["O", 0.2562, 0.6729, 0.7851], ["O", 0.8362, 0.6248, 0.004], ["B", 0.2211, 0.7927, 0.11], ["B", 0.926, 0.3032, 0.6273], ["O", 0.9019, 0.3361, 0.3693], ["O", 0.6284, 0.8157, 0.2056]]}, "run_times": ["r²SCAN and HSE06 on the channel's crystal in our DFT code (8 atoms): 85 s on 16 vCPUs (Intel Xeon).", "melt, quench and vibrations of the glass with PET-MAD, 6 runs (130 atoms): 977 to 2,703 s each on 4 vCPUs (AMD EPYC, Intel Xeon).", "r²SCAN relaxation of the glass in our DFT code, 6 runs (130 atoms): 220 to 573 s each on 16 vCPUs (AMD EPYC, Intel Xeon).", "levels of the glass in our DFT code, once with HSE06 and twice with dielectric-dependent PBE0, 6 runs (130 atoms): 246 to 554 s each on 16 vCPUs (AMD EPYC, Intel Xeon).", "melt and quench of the insulator on the channel with PET-MAD, 10 runs (260 atoms): 550 to 1,714 s each on 16 vCPUs (AMD EPYC, Intel Xeon).", "r²SCAN relaxation of the stack in our DFT code, 10 runs (260 atoms): 220 to 495 s each on 16 vCPUs (AMD EPYC, Intel Xeon)."]}